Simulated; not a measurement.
{"formula": "Sr2ScAlSe5", "space_group": "Cmc2_1", "property": "surface energy and band edges", "of": {"face": "(0 0 1)", "terminations": ["Sr, with Se at 0.21 Å beneath it as cut", "Se, with Sr at 0.62 Å beneath it as cut"]}, "method": {"name": "r²SCAN+rVV10 on a slab", "program": "dft"}, "notes": ["The slab's two sides differ, so its energy and stress are their means, and any pair of numbers is in the order of the terminations.", "The slab is bare and stoichiometric. A learned potential (PET-OMat) chose its cut.", "The remaining notes are on the crystal's structure and ground state.", "The gap in r²SCAN+rVV10 is typically 20 to 30% too narrow, by our tests."], "caution": "Some of these results are doubtful; see the notes after them.", "values": {"mean_surface_energy_J_per_m2": null, "ionisation_energy_eV": null, "electron_affinity_eV": null}, "structure": {"cell": {"a": 4.011, "b": 18.036, "c": 12.73}, "sites": [["Sr", "4a", 0, 0.1182, 0], ["Sr", "4a", 0, 0.1286, 0.362], ["Sc", "4a", 0, 0.2091, 0.6562], ["Al", "4a", 0, 0.4389, 0.2502], ["Se", "4a", 0, 0.0487, 0.6433], ["Se", "4a", 0, 0.2924, 0.0167], ["Se", "4a", 0, 0.311, 0.3075], ["Se", "4a", 0, 0.3525, 0.6781], ["Se", "4a", 0, 0.5011, 0.4104]], "relaxed_in": "r²SCAN+rVV10", "starting_structure": "a calculated one from the Alexandria database", "slab": {"atoms": 36, "thickness_A": 25.5, "surface_cell": {"a": 4.01, "b": 9.24, "gamma": 77.5}}}, "ground_state": {"method": "r²SCAN+rVV10", "program": "dft", "energy_above_hull_meV_per_atom": 7, "magnetic_order": "none"}, "notes_on_the_results": {"notes": ["As cut, the slab has an electric field inside, from a polar cut or from charge that passes between its sides, and it wasn't relaxed. Another termination of this face needn't have one. Such a field tilts a slab's levels, and makes its energy depend on its thickness. So its figures are unreliable, and none is given as a value.", "The cut breaks 16.6 Sr–Se (3.15 to 3.41 Å) bonds per nm², besides 2.8 Sr–Se (3.86 Å) contacts, for the two new faces together."], "on_the_method": {"known_error": "None applies, since it gives no value."}}, "run_times": {"this_property": ["The learned potential PET-OMat, first guess at the structure, which DFT may not use (18 atoms): 9 s on 4 vCPUs (AMD EPYC).", "The learned potential PET-OMat, screening and relaxations of candidate slabs, 4 runs (at most 128 atoms): from 43 s (1 face) to 4.9 min (14 faces) on 16 vCPUs, summing to 8.9 min.", "r²SCAN+rVV10 relaxation in a fixed cell, 6 runs (cell with vacuum): from 49 s (36 atoms, 8 k-points, 6 steps) to 5.1 min (162 atoms, 2 k-points, 6 steps) on 16 vCPUs (Intel Xeon), summing to 18 min.", "r²SCAN+rVV10 single point, 16 runs: from 28 s (18 atoms, 84 k-points) to 6.2 min (162 atoms, 4 k-points, cell with vacuum) on 16 vCPUs (Intel Xeon), summing to 34 min.", "r²SCAN+rVV10 single point, 3 runs (18 atoms): from 38 s (30 k-points) to 45 s (40 k-points) on 4 vCPUs (Intel Xeon), summing to 2.1 min.", "r²SCAN+rVV10 single point with band energies, 3 runs (cell with vacuum): from 3.5 min (54 atoms, 21 k-points, bands at 21 k-points) to 18 min (162 atoms, 4 k-points, bands at 9 k-points) on 16 vCPUs (Intel Xeon), summing to 40 min.", "r²SCAN+rVV10 single point with band energies, 2 runs (18 atoms, 20 k-points, bands at 1 k-point): 24 to 46 s each on 4 vCPUs (Intel Xeon).", "HSE06 single point, 4 runs: from 23 s (18 atoms, 20 k-points) to 4.3 min (108 atoms, 1 k-point, cell with vacuum) on 16 vCPUs, summing to 11 min.", "Together these used 30 vCPU-hours.", "These runs were for 5 cuts of its faces together."]}}